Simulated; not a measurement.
{"formula": "AgCdF6", "space_group": "P-1", "property": "altermagnetism and spin splitting", "method": {"name": "r²SCAN", "program": "dft", "known_error": "Its classing of a given order agreed with a second analysis for all 137 antiferromagnets in our tests, so it is as sure as the calculated order and structure."}, "notes": ["These values belong to the calculated collinear order, which may well not be the real one, and another order would have others.", "The remaining notes are on the crystal's structure and ground state.", "r²SCAN can choose the wrong magnetic order, or give one to a crystal that really has none."], "caution": "The crystal's structure or ground state is in some doubt; see the notes after the results.", "structure": {"cell": {"a": 5.009, "b": 5.172, "c": 5.686, "alpha": 65.5, "beta": 63.89, "gamma": 61.99}, "sites": [["Ag", "1a", 0, 0, 0], ["Cd", "1h", 0.5, 0.5, 0.5], ["F", "2i", 0.0647, 0.7776, 0.7666], ["F", "2i", 0.2338, 0.5989, 0.2448], ["F", "2i", 0.39, 0.0748, 0.7664]], "relaxed_in": "r²SCAN", "starting_structure": "a calculated one from the Alexandria database"}, "values": {"is_altermagnet": false, "largest_spin_moment_within_a_sphere_μB": 0.39}, "ground_state": {"method": "r²SCAN", "program": "dft", "energy_above_hull_meV_per_atom": 29, "magnetic_order": "antiferromagnetic"}, "notes_on_the_results": {"notes": ["In the calculated order, spins are parallel out to 5.24 Å, and opposed in all of the Ag–Ag pairs at 5.69 Å and in all at 5.89 Å. The real crystal's pattern can be another.", "It isn't an altermagnet, since a translation takes one spin's atoms to the other's, which makes the two spins' bands the same at every k-point. None of the orders that were searched is one.", "The remaining notes are on the crystal's structure and ground state.", "Without a U, the gap in r²SCAN of a compound with moments on an open d shell can be several times too narrow."]}}